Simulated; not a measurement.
{"formula": "Y4AlBi", "space_group": "F-43m", "property": "electric field gradients and quadrupole couplings", "method": {"name": "r²SCAN", "program": "dft", "known_error": "In our tests on 74 crystals, none a known magnet or with a U, 83 quadrupole couplings lay typically 10% from the measured ones, but small ones can be far off, and in four salts with nearly degenerate d orbitals Fe's Mössbauer splittings were mostly 1.6 to 3 times too large."}, "notes": ["The gradients are for atoms at rest. Vzz is the tensor's principal value of largest size. A coupling is the size of eQVzz/h, for the isotope's tabulated quadrupole moment Q (Stone, IAEA, INDC(NDS)-0833, 2021, and for Bi arXiv:2503.19488). A site's number counts its element's sites in the structure's order. The gradients are calculated with harder PAW data than usual, which can change the gradients at elements other than Bi by about a tenth.", "Spin–orbit coupling is left out, which can move the gradients at and beside Bi. In our tests it moved some heavy elements' by next to nothing, and Bi's in Bi₂Se₃ by over half.", "The gradients are those of the magnetic state, whose order, uneven filling of the orbitals or slight distortion can give a site a gradient or an asymmetry that the structure's symmetry forbids. Where it makes a site's atoms differ, the largest is given. An NQR line leaves out the hyperfine field of that order, which would split it."], "caution": "Some of these results are doubtful; see the notes after them.", "structure": {"cell": {"a": 14.106}, "sites": [["Y", "16e", 0.122, 0.122, 0.122], ["Y", "24f", 0.3032, 0, 0], ["Y", "24g", 0.5638, 0.25, 0.25], ["Al", "16e", 0.9045, 0.9045, 0.9045], ["Bi", "16e", 0.3486, 0.3486, 0.3486]], "relaxed_in": "r²SCAN", "starting_structure": "a calculated one from the Alexandria database"}, "values": {"sites": {"Y1": {"Vzz_1e21_V_per_m2": 2.01, "asymmetry": 0.0}, "Y2": {"Vzz_1e21_V_per_m2": -2.93, "asymmetry": 0.84}, "Y3": {"Vzz_1e21_V_per_m2": -7.84, "asymmetry": 0.02}, "Al": {"Vzz_1e21_V_per_m2": 2.13, "asymmetry": 0.0, "isotope": "27Al", "quadrupole_coupling_size_MHz": 7.54, "highest_NQR_line_MHz": 2.26}, "Bi": {"Vzz_1e21_V_per_m2": -27.4, "asymmetry": 0.0, "Vzz_axis": "along ⟨111⟩", "isotope": "209Bi", "quadrupole_coupling_size_MHz": 280, "highest_NQR_line_MHz": 46.6}}}, "ground_state": {"method": "r²SCAN", "program": "dft", "energy_above_hull_meV_per_atom": 83, "magnetic_order": "ferromagnetic", "kind_of_order_is_decided_in_this_method": false}, "notes_on_the_results": {"notes": ["Among the atoms of Bi, Vzz lies along 4 different directions.", "By Löwdin's projections, Bi's p orbital along the axis of Vzz holds 1.32 electrons, and the two across it 1.26 each on average. These counts move charge from anions to cations, so they compare only between sites with like neighbours, and to about 0.03 electron. In our tests an imbalance of under 0.2 electron followed the gradient poorly.", "At Y1, Y2, Y3 and Al, a coarser mesh of k-points may change the gradient by up to a quarter, or by 0.04 × 10²¹ V/m² where it is small.", "Where the asymmetry is near 1, Vzz's sign and axis say little.", "The remaining notes are on the crystal's structure and ground state.", "The magnetic order is undecided, since a rougher run with opposed spins, which are slight within the atomic spheres, ended near or below parallel spins and wasn't followed up. DFT often gives a metal weak moments that the real one lacks, so this one's may not be real."]}, "run_times": {"this_property": ["r²SCAN single point with electric field gradients, 2 runs (24 atoms, spin-polarised, 800 eV cutoff): 5.5 min (5×5×5 k-mesh) and 11 min (7×7×7 k-mesh) on 16 vCPUs (Intel Xeon).", "r²SCAN single point (24 atoms, 5×5×5 k-mesh, spin-polarised): 2.6 min on 16 vCPUs (Intel Xeon).", "Together these used 5.0 vCPU-hours."]}}